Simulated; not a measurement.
{"formula": "BaFe(AsO4)2", "space_group": "C2/m", "property": "orbital make-up of the electronic states", "method": {"name": "r²SCAN+U (U = 2.5 eV on Fe), with Löwdin's projections of the states", "program": "our DFT code", "known_error": "In our tests on eleven compounds of Cr to Ni, VASP's U, which acts on other orbitals than our DFT code's, gave the d states 1 to 9 points more of the valence edge, in one made the lowest empty state another band's, and moved the d states' centre up by up to 0.4 eV and the anion's p down by up to 0.6 in the five where those were compared, while another choice of orbitals often changes a share by 10 to 60% of itself."}, "notes": ["Our DFT code projects the states on free atoms' orbitals, made orthogonal by Löwdin's method, and our own script averages over energy, so counts and shares are approximate.", "A shell's centre is the mean energy of the middle 80% of its filled states, over all its element's atoms, and its marks are the means around their 10% and 90% points. Its count includes its share of the bonds, so a formally empty shell has one too.", "What a shell has below the lowest energy that is counted, as in the 2s bands of N, O and F, is left out, so its count can be short.", "Energies are from the valence-band top, and states are counted down to −12 eV, or −17 for Ba 5p and As 4s. A shell may have gaps between its marks, so its centre is a mean and needn't be a level. Weight in a distant band can pull a mark far out, and the centre too.", "The U lowers the filled states of the shell that it acts on and raises the empty ones, so these figures depend on its size.", "The shares of the highest filled and the lowest empty state are means over any states that are degenerate with them. Those within 0.3 eV can differ, since a flatter band nearby can outweigh that state.", "The rest of the states lies in shells that aren't named, such as most elements' outer s, or in no orbital, as between the atoms. Most metals' empty p shells aren't projected on, so their neighbours' counts and shares take in part of that weight.", "The empty d shell of Ba is projected on for the shares, and not for the counts.", "The d shell of Ba is wide enough to take in part of the neighbours' states, so its weight in the filled states can be too high.", "These states are calculated without spin–orbit coupling, which would split Ba 5p.", "The remaining notes are on the crystal's structure and ground state.", "In our tests on oxides, the gap in r²SCAN with a U missed measured ones by 0.5 eV on average, and was about as often too wide as too narrow.", "r²SCAN+U can choose the wrong magnetic order, or give one to a crystal that really has none."], "caution": "The crystal's structure or ground state is in some doubt; see the notes after the results.", "values": {"filled_shells": {"Ba 5p": {"electrons_per_atom": 5.9, "centre_eV": -10.04, "lower_mark_eV": -10.1, "upper_mark_eV": -9.0}, "Fe 3d": {"electrons_per_atom": 5.6, "centre_eV": -5.62, "lower_mark_eV": -7.4, "upper_mark_eV": -2.0}, "As 4s": {"electrons_per_atom": 0.5, "centre_eV": -8.37, "lower_mark_eV": -9.2, "upper_mark_eV": -5.6}, "As 4p": {"electrons_per_atom": 1.2, "centre_eV": -4.48, "lower_mark_eV": -6.3, "upper_mark_eV": -2.2}, "O 2p": {"electrons_per_atom": 5.0, "centre_eV": -2.31, "lower_mark_eV": -6.2, "upper_mark_eV": -0.5}}, "shares_within_0.3_eV_of_the_valence_band_top_percent": {"O 2p": 89, "Fe 3d": 8, "Ba 5d": 1, "the rest": 2}, "shares_within_0.3_eV_of_the_conduction_band_bottom_percent": {"O 2p": 65, "Fe 3d": 27, "As 4p": 1, "Ba 5d": 1, "As 4s": 1, "the rest": 5}, "shares_of_the_highest_filled_state_percent": {"O 2p": 84, "Fe 3d": 12, "Ba 5d": 1, "the rest": 3}, "shares_of_the_lowest_empty_state_percent": {"O 2p": 63, "Fe 3d": 28, "As 4p": 2, "Ba 5d": 1, "the rest": 6}}, "structure": {"cell": {"a": 7.966, "b": 5.458, "c": 7.868, "beta": 96.43}, "sites": [["Ba", "2a", 0, 0, 0], ["Fe", "2c", 0, 0, 0.5], ["As", "4i", 0.3781, 0, 0.7026], ["O", "4i", 0.2302, 0, 0.5268], ["O", "4i", 0.3148, 0, 0.8967], ["O", "8j", 0.0009, 0.247, 0.3134]], "relaxed_in": "r²SCAN+U (U = 2.5 eV on Fe)", "starting_structure": "a calculated one, made by putting other elements into a structure from the Materials Project or the Crystallography Open Database and relaxing it with the learned potential PET-OMat"}, "ground_state": {"method": "r²SCAN+U", "program": "our DFT code", "energy_above_hull_meV_per_atom": 65, "magnetic_order": "antiferromagnetic"}, "notes_on_the_results": {"notes": ["The highest energy at which Ba 5p holds most of the states is −9.92 eV, and the next band begins 0.80 eV above that.", "The remaining notes are on the crystal's structure and ground state.", "The electrons with a U may settle in several states, and this is the lowest that a search found in this cell."]}, "run_times": {"this_property": ["Our DFT code, r²SCAN+U single point with density of states, 2 runs (24 atoms, 96 k-points, 588-point k-mesh for the density of states, spin-polarised): 2.8 to 9.4 min each on 16 vCPUs (AMD EPYC).", "Of these, the runs added for the analysis of the shells (methods run: r²SCAN+U) used 45 vCPU-minutes.", "Of these, the runs added for the analysis of the band edges (methods run: r²SCAN+U) used 2.5 vCPU-hours.", "A calculation may also rest on runs that weren't added for it."]}}